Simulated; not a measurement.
{"formula": "CaPd2As2", "space_group": "I4/mmm", "property": "plasma frequency and Fermi velocity", "method": {"name": "r²SCAN", "program": "The DFT code and BoltzTraP2 26.3.1", "known_error": "In our tests on 28 metals, its plasma frequencies missed the measured ones by 13% in the median and were mostly too high, most of all in the magnets Fe and FeSn, at 1.7 and 2.6 times the measured."}, "notes": ["BoltzTraP2 interpolated the bands from 180 irreducible k-points. The sums over the Fermi surface are at 300 K, without spin–orbit coupling. The plasma frequency is Drude's, unscreened. All electrons are taken to have one mean free path λ, which isn't calculated. Correlations that make electrons heavier are left out."], "values": {"plasma_frequency_eV": 4.98, "rms_fermi_velocity_1e5_m_per_s": 7.13, "resistivity_times_mean_free_path_1e-16_ohm_m2": 14.4, "lowest_plasma_frequency_eV": 4.42, "highest_plasma_frequency_eV": 5.93, "resistivity_times_mean_free_path_along_best_axis_1e-16_ohm_m2": 10.6, "resistivity_times_mean_free_path_along_worst_axis_1e-16_ohm_m2": 17.4}, "structure": {"cell": {"a": 4.305, "c": 10.213}, "sites": [["Ca", "2a", 0, 0, 0], ["Pd", "4d", 0, 0.5, 0.25], ["As", "4e", 0, 0, 0.38]], "relaxed_in": "r²SCAN", "starting_structure": "a calculated one from the Materials Project"}, "ground_state": {"method": "r²SCAN", "program": "dft", "energy_above_hull_meV_per_atom": 15, "magnetic_order": "none"}, "notes_on_the_results": {"notes": ["The plasma frequency is 4.42 eV in the ab plane and 5.93 along c, with a root mean square of 4.98.", "The resistivity times λ is 17.4 × 10⁻¹⁶ Ω m² in the ab plane and 10.6 along c, with a harmonic mean of 14.4."]}, "run_times": {"this_property": ["r²SCAN single point with band energies, 3 runs (5 atoms, 512 k-points): from 5 s (bands at 89 k-points) to 9 s (bands at 320 k-points) on 4 vCPUs (AMD EPYC), summing to 21 s.", "BoltzTraP2, band interpolation and Boltzmann transport, 2 runs (5 atoms, 3 bands): 6 s (89 irreducible k-points) and 6 s (180 irreducible k-points) on 4 vCPUs (AMD EPYC).", "Together these used 2.2 vCPU-minutes."]}}